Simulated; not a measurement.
{"formula": "V4Ir2CN", "space_group": "P-3m1", "property": "electric field gradients and quadrupole couplings", "method": {"name": "r²SCAN", "program": "dft", "known_error": "These runs use's own PAW data, which differ from the ground state's."}, "notes": ["The gradients are for atoms at rest. Vzz is the tensor's principal value of largest size. A coupling is the size of eQVzz/h, for the isotope's tabulated quadrupole moment Q (Stone, IAEA, INDC(NDS)-0833, 2021). A site's number counts its element's sites in the structure's order.", "Spin–orbit coupling is left out, which can move the gradients at and beside Ir. In our tests it moved some heavy elements' by next to nothing, and Bi's in Bi₂Se₃ by over half."], "caution": "Some of these results are doubtful; see the notes after them.", "structure": {"cell": {"a": 2.839, "c": 12.948}, "sites": [["V", "2d", "1/3", "2/3", 0.0877], ["V", "2d", "1/3", "2/3", 0.415], ["Ir", "2d", "1/3", "2/3", 0.7484], ["C", "1a", 0, 0, 0], ["N", "1b", 0, 0, 0.5]], "relaxed_in": "r²SCAN", "starting_structure": "a calculated one, made by putting other elements into a structure from the Materials Project or the Crystallography Open Database and relaxing it with the learned potential PET-OMat"}, "values": {"sites": {"V1": {"Vzz_1e21_V_per_m2": -0.32, "asymmetry": 0.0, "isotope": "51V", "quadrupole_coupling_size_MHz": 0.407, "highest_NQR_line_MHz": 0.087}, "V2": {"Vzz_1e21_V_per_m2": -1.09, "asymmetry": 0.0, "isotope": "51V", "quadrupole_coupling_size_MHz": 1.37, "highest_NQR_line_MHz": 0.294}, "Ir": {"Vzz_1e21_V_per_m2": -15.0, "asymmetry": 0.0, "Vzz_axis": "along c", "isotope": "191Ir", "quadrupole_coupling_size_MHz": 295, "highest_NQR_line_MHz": 148}, "C": {"Vzz_1e21_V_per_m2": 0.05, "asymmetry": 0.0}, "N": {"Vzz_1e21_V_per_m2": 0.14, "asymmetry": 0.0, "isotope": "14N", "quadrupole_coupling_size_MHz": 0.071, "highest_NQR_line_MHz": 0.053}}}, "ground_state": {"method": "r²SCAN", "program": "dft", "energy_above_hull_meV_per_atom": 25, "magnetic_order": "none"}, "notes_on_the_results": {"notes": ["By Löwdin's projections in the DFT code, Ir's d orbitals hold 7.90 electrons, and dxy + dx²−y² − (dxz + dyz)/2 − dz² is −0.08, with z along the axis of Vzz. These counts move charge from anions to cations, so they compare only between sites with like neighbours, and to about 0.03 electron. A positive imbalance makes Vzz more positive, but uneven p orbitals, which aren't counted, often outweigh it.", "The gradient at Ir is less sure than the known error says.", "At V1, V2, C and N, a coarser mesh of k-points may change the gradient by up to a quarter, or by 0.04 × 10²¹ V/m² where it is small."]}, "run_times": {"this_property": ["r²SCAN single point with electric field gradients (8 atoms, 4,500 k-points): 86 s on 4 vCPUs (Intel Xeon).", "r²SCAN single point with electric field gradients on a coarser k-mesh as a check (8 atoms, 2,420 k-points): 23 s on 4 vCPUs (Intel Xeon).", "r²SCAN single point (8 atoms, 972 k-points): 17 s on 4 vCPUs (AMD EPYC).", "Together these used 8.4 vCPU-minutes."]}}